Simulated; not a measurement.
{"formula": "YCrO4", "space_group": "I4_1/amd", "property": "relaxed structure and ground state", "method": {"name": "BLYP", "program": "dft", "in_general": "The crystal is relaxed with density functional theory in a plane-wave PAW code, using BLYP, a GGA functional, with spin. DFT starts from a learned potential's guess (PET-MAD or PET-OMat) where that lies near the starting structure, and from the starting structure too where the guess goes far. A few collinear magnetic orders are tried wherever a moment survives, and the relaxation keeps the starting symmetry unless such an order lowers it. All this is at 0 K, for perfectly ordered crystals, without zero-point energy, spin–orbit coupling, a Hubbard U or long-range dispersion forces.", "caveats": ["The ground state's runs didn't search the filling of the open d or f shell, so a state of lower energy, perhaps with a gap, may have been missed."]}, "caution": "Some of these results are doubtful; see the notes after them.", "values": {"volume_Å3_per_atom": 13.82, "density_g_per_cm3": 4.1, "formation_energy_eV_per_atom": -2.812, "band_gap_eV": 0.0, "magnetic_order": "ferromagnetic", "net_spin_moment_μB_per_formula_unit": 1.0, "largest_atomic_spin_moment_μB": 0.75}, "structure": {"origin_choice": 2, "cell": {"a": 7.234, "c": 6.339}, "sites": [["Y", "4a", 0, 0.75, 0.125], ["Cr", "4b", 0, 0.25, 0.375], ["O", "16h", 0, 0.0675, 0.202]], "relaxed_in": "BLYP", "starting_structure": "a measured one from the Crystallography Open Database", "before_relaxation": {"space_group": "I4_1/amd", "origin_choice": 2, "cell": {"a": 7.112, "c": 6.251}, "sites": [["Y", "4a", 0, 0.75, 0.125], ["Cr", "4b", 0, 0.25, 0.375], ["O", "16h", 0, 0.068, 0.207]]}}, "measured": ["Measured at an unlisted temperature: a = 7.112 Å and c = 6.251 Å (Comptes Rendus Hebdomadaires des Seances de l'Academie des Sciences 259, 411, 1964; COD 1008143). The relaxed volume is 4.9% larger. In the measured cell, the relaxed fractional coordinates put every atom within 0.04 Å of its measured place."], "notes_on_the_results": {"notes": ["Relaxed YCrO₄: space group I4_1/amd, 12 atoms in the primitive cell, 13.82 Å³ per atom, 4.10 g/cm³", "Neighbours: Y has 8 O (4 at 2.35 and 4 at 2.46 Å) [distorted YO₈ triangular dodecahedron]. Cr has 4 O at 1.72 Å [CrO₄ tetrahedron, angles 101 to 114°]. O has 1 Cr at 1.72 Å and 2 Y at 2.35 and 2.46 Å. The shortest Y–Cr distance is 3.17 Å, Y–Y 3.95 Å and Cr–Cr 3.95 Å.", "Formation energy: −2.812 eV per atom, from hcp Y (space group P6_3/mmc), antiferromagnetic bcc Cr (space group Im-3m) and O₂ molecules.", "Magnetism: ferromagnetic, with a net moment of 1.00 μB per formula unit (μ₀M = 0.141 T). The moments within atomic spheres, whose radii are about 0.4 of each atom's shortest bond and so grow with it, are Cr 0.75 μB.", "This is the lowest state found from 17 collinear starts. On the structure relaxed from parallel spins, rougher runs with fewer k-points give the states these energies in meV per Cr, by the share of Cr–Cr pairs that are opposed: parallel, 0; 1/4 at 3.95 Å, 1/4 at 5.97 Å and half at 6.02 Å, +11.4; 1/4 at 3.95 Å, 3/4 at 5.97 Å and half at 6.02 Å, +14.1; half at 3.95 Å, half at 5.97 Å and half at 6.02 Å, +16.0; all at 3.95 Å, all at 5.97 Å and none at 6.02 Å, +32. With each relaxed and with the full k-points, the best other state of short period lies 12.3 meV per Cr higher. An order that turns over less often, as with two layers up and two down, or unevenly, as with one spin in four, lies closer to parallel spins, at +10.0 meV per Cr with the full k-points, but isn't counted as the best other state. The list leaves out further states, from +17.7 up.", "The Cr ions lie on a symmetry axis with their d level partly filled. Uniform strains that split it led to no clearly lower state, but no run started from a Jahn–Teller distortion that alternates from ion to ion. So BLYP could have missed a gap that needs such a distortion, or an order of the orbitals or charges.", "Band gap (BLYP): none, so it is a metal. The density of states at the Fermi level, averaged over about 0.1 eV, is 0.75 per eV per atom. Its spin polarisation is 100%, in favour of the majority spin. It is a half-metal: the minority spin has a gap of 2.57 eV, with the Fermi level 2.36 eV above the gap's lower edge."]}, "run_times": {"this_calculation": ["BLYP single point, 19 runs: from 4 s (12 atoms, 4×4×4 k-mesh, spin-polarised) to 14 s (12 atoms, 8×8×8 k-mesh, spin-polarised) on 4 vCPUs (AMD EPYC), summing to 2.3 min.", "BLYP single point, 8 runs (spin-polarised): from 7 s (24 atoms, 64 k-points, light settings) to 45 s (48 atoms, 128 k-points) on 16 vCPUs, summing to 2.2 min.", "BLYP relaxation, 3 runs (spin-polarised): from 7 s (12 atoms, 256 k-points, 6 steps) to 63 s (24 atoms, 256 k-points, 5 steps) on 16 vCPUs, summing to 81 s.", "BLYP single point with band energies (12 atoms, 8×8×8 k-mesh, bands at 146 k-points, spin-polarised): 27 s on 16 vCPUs (Intel Xeon).", "BLYP single point with band energies (12 atoms, 8×8×8 k-mesh, bands at 9 k-points, spin-polarised): 11 s on 4 vCPUs (AMD EPYC).", "Together these used 75 vCPU-minutes."]}}